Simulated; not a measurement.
{"formula": "VO2", "space_group": "C2/m", "property": "vacancy", "of": {"defect": "V vacancy", "site": ["V", "4i", 0.2582, 0, 0.4866], "charge": 0}, "method": {"name": "r²SCAN+U (U = 1 eV on V) supercell, relaxed in a fixed cell", "program": "dft"}, "notes": ["It is in a ferromagnetic supercell of 96 atoms that repeats every 10.7 Å.", "With a U, the energy of elemental V has a shift that is fitted to measured formation enthalpies.", "In the compound the chemical potential of V is at most its element's, and wherever it is lower, the vacancy costs less by as much.", "Only the neutral defect was calculated, though in a crystal with a gap a charged one may cost less.", "An element's sites are numbered in the order in which the structure lists them.", "The remaining notes are on the crystal's structure and ground state.", "A real form can lie above another if it is made at high pressure or temperature. DFT can also misrank two forms, as r²SCAN puts rutile above anatase, and hcp Co above bcc.", "r²SCAN+U can choose the wrong magnetic order, or give one to a crystal that really has none.", "A U can give moments to a compound with one d electron that really has none, as it does the metal SrVO₃, and VO₂, whose ions really pair."], "caution": "The crystal's structure or ground state is in some doubt; see the notes after the results.", "values": {"formation_energy_with_its_atom_put_in_its_element_eV": 5.99, "element_as": "V's fitted energy", "change_of_net_moment_muB": -5.0}, "structure": {"cell": {"a": 8.878, "b": 5.993, "c": 4.458, "beta": 90.48}, "sites": [["V", "4g", 0, 0.2396, 0], ["V", "4i", 0.2582, 0, 0.4866], ["O", "4i", 0.0972, 0, 0.7979], ["O", "4i", 0.3956, 0, 0.1997], ["O", "8j", 0.149, 0.2561, 0.2984]], "relaxed_in": "r²SCAN+U (U = 1 eV on V)", "starting_structure": "a calculated one from the Materials Project"}, "ground_state": {"method": "r²SCAN+U", "program": "dft", "energy_above_hull_meV_per_atom": 9, "magnetic_order": "ferromagnetic", "kind_of_order_is_decided_in_this_method": false}, "notes_on_the_results": {"notes": ["Of the sites that DFT relaxed, the cheapest is V2.", "Relaxing moves the nearest atoms: 6 O by 0.03 to 0.27 Å outwards.", "The crystal's gap in r²SCAN+U is 0.45 eV, and the vacancy leaves no level deep in it, and no free electrons or holes.", "If V's charge in the crystal is +4, as was assumed, its vacancy leaves four holes. A U can hold them on single atoms, so relaxations were started with them on chosen atoms, and with none chosen. In the lowest, they go mainly to 2 V at 3.0 Å, 1 V at 3.4 Å and 1 V at 3.6 Å from the empty site. The moment within those atoms' spheres is 0.1 μB, against 0.8 to 0.9 in the crystal. Of the three starts, one ended in that state. The start on 2 V at 3.0 Å, 1 V at 3.4 Å and 1 V at 3.5 Å ended with them on 2 V at 3.0 Å, 1 V at 3.4 Å and 1 V at 3.6 Å, 0.02 eV higher. The start on 2 V at 3.0 Å, 1 V at 3.4 Å and 1 V at 4.6 Å ended with them on 2 V at 3.0 Å, 1 V at 3.4 Å and 1 V at 3.6 Å, 0.02 eV higher. No start put a lone hole on a single anion. Other placements may be lower.", "The vacancy is set against the supercell relaxed without it, which lies 0.07 eV under the undistorted crystal. A learned potential (PET-OMat) gave DFT its first guesses. It also pushed the atoms around this vacancy to look for other minima, and the lowest that it reached in that way led DFT to the form that counts. Such a search can miss a still lower one. Three further starting structures for DFT, on one of the sites, had a new bond or two between the vacancy's anions. Those gave no clearly lower form. Also relaxed: V1, 0.08 eV higher (its largest move is V's 0.29 Å); V2 from its first guess, 0.20 eV higher (its largest move is O's 0.31 Å and its highest filled level lies about 0.2 eV above the valence band); V2 from a starting structure with bonded anions, 0.38 eV higher (its largest move is O's 0.32 Å and its highest filled level lies about 0.2 eV above the valence band); V2 from a starting structure with bonded anions, 3.26 eV higher; V2 from a starting structure with bonded anions, 6.56 eV higher.", "The remaining notes are on the crystal's structure and ground state.", "The crystal lies 9 meV per atom above another structure of this formula, one from our own calculations in space group P2_1/c.", "The magnetic order is undecided, since the lowest states are too close to rank with confidence.", "The gap depends on the order: in r²SCAN+U and on the same k-points, another state, with opposed spins and no net moment, has a gap that is 0.49 eV wider."]}, "run_times": {"this_property": ["The learned potential PET-OMat, relaxations of a supercell with a vacancy (95 atoms, 2 defect positions): 77 s on 16 vCPUs (Intel Xeon).", "r²SCAN+U relaxation in a fixed cell, 20 runs (16 k-points, spin-polarised): from 5.6 min (95 atoms, 12 steps) to 32 min (95 atoms, 25 steps) on 16 vCPUs, summing to 5.2 h.", "r²SCAN+U single point (12 atoms, 128 k-points, spin-polarised): 15 s on 4 vCPUs (AMD EPYC).", "r²SCAN+U single point, 6 runs (spin-polarised): from 14 s (12 atoms, 360 k-points) to 10 min (96 atoms, 45 k-points) on 16 vCPUs (AMD EPYC), summing to 31 min.", "Together these used 92 vCPU-hours.", "Its runs, timed or not, include those on the perfect crystal, but not any shared ones behind its element's energy."]}}